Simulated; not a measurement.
{"formula": "Ti2RhIn", "space_group": "P4/mmm", "property": "electric field gradients and quadrupole couplings", "method": {"name": "r²SCAN", "program": "dft", "known_error": "In our tests on 74 crystals, none a known magnet or with a U, 83 quadrupole couplings lay typically 10% from the measured ones, but small ones can be far off, and in four salts with nearly degenerate d orbitals Fe's Mössbauer splittings were mostly 1.6 to 3 times too large."}, "notes": ["The gradients are for atoms at rest. Vzz is the tensor's principal value of largest size. A coupling is the size of eQVzz/h, for the isotope's tabulated quadrupole moment Q (Stone, IAEA, INDC(NDS)-0833, 2021).", "Spin–orbit coupling is left out, which can move the gradients at and beside In. In our tests it moved some heavy elements' by next to nothing, and Bi's in Bi₂Se₃ by over half.", "The gradients are those of the magnetic state, whose order, uneven filling of the orbitals or slight distortion can give a site a gradient or an asymmetry that the structure's symmetry forbids. Where it makes a site's atoms differ, the largest is given. An NQR line leaves out the hyperfine field of that order, which would split it.", "The remaining notes are on the crystal's structure and ground state.", "r²SCAN can give a metal moments that are too large, or that the real one lacks, and can choose the wrong order."], "caution": "Some of these results are doubtful; see the notes after them.", "structure": {"cell": {"a": 2.919, "c": 7.999}, "sites": [["Ti", "2g", 0, 0, 0.2141], ["Rh", "1c", 0.5, 0.5, 0], ["In", "1d", 0.5, 0.5, 0.5]], "relaxed_in": "r²SCAN", "starting_structure": "a calculated one from the Alexandria database"}, "values": {"sites": {"Ti": {"Vzz_1e21_V_per_m2": 0.6, "asymmetry": 0.0, "isotope": "49Ti", "quadrupole_coupling_size_MHz": 3.6, "highest_NQR_line_MHz": 0.771}, "Rh": {"Vzz_1e21_V_per_m2": 1.95, "asymmetry": 0.0}, "In": {"Vzz_1e21_V_per_m2": -11.2, "asymmetry": 0.0, "Vzz_axis": "along c", "isotope": "115In", "quadrupole_coupling_size_MHz": 209, "highest_NQR_line_MHz": 34.9}}}, "ground_state": {"method": "r²SCAN", "program": "dft", "energy_above_hull_meV_per_atom": 49, "magnetic_order": "antiferromagnetic"}, "notes_on_the_results": {"notes": ["By Löwdin's projections, In's p orbital along the axis of Vzz holds 1.05 electrons, and the two across it 0.77 each on average. These counts move charge from anions to cations, so they compare only between sites with like neighbours, and to about 0.03 electron. In our tests such counts followed large changes of a gradient, but not always those of about 10%.", "At Ti and Rh, a coarser mesh of k-points may change the gradient by up to a quarter, or by 0.04 × 10²¹ V/m² where it is small."]}, "run_times": {"this_property": ["r²SCAN single point with electric field gradients, 2 runs (4 atoms, spin-polarised): 34 s (5,488 k-points) and 88 s (14,580 k-points) on 16 vCPUs.", "r²SCAN single point (4 atoms, 3,072 k-points, spin-polarised): 1.7 min on 4 vCPUs (AMD EPYC).", "Together these used 39 vCPU-minutes."]}}